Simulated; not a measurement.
{"formula": "ScZr6Fe2", "space_group": "C2/m", "property": "Bader charges", "method": {"name": "r²SCAN, with Bader's analysis of the density", "program": "our DFT code", "known_error": "In our tests on over 100 crystals, our DFT code's and VASP's mean charges of an element differed by 0.01 e in the median, and by about 0.3 e at most, in perchlorates, where our DFT code's match a calculation with all the electrons."}, "notes": ["Sites are numbered by element in the order of the structure's list, and are given only where an element's atoms differ by 0.05 e or more.", "A Bader charge is not an oxidation state: in a salt it's usually smaller, and in an alloy it also counts how the atoms share the space.", "Our own script averages the atoms' charges, and gives any maximum of the density on a bond between two like atoms of a non-metal or metalloid to those atoms.", "Electrons between the atoms, as in an electride, count as an atom's unless the density has a maximum there.", "The remaining notes are on the crystal's structure and ground state.", "r²SCAN puts the magnetic metals Cr, Fe and Co too low in energy beside many of their compounds, so one that has been made can seem unstable, most of all where that element is among its competing phases.", "r²SCAN can give a metal moments that are too large, or that the real one lacks, and can choose the wrong order."], "structure": {"cell": {"a": 11.005, "b": 3.326, "c": 10.608, "beta": 109.08}, "sites": [["Sc", "2a", 0, 0, 0], ["Zr", "4i", 0.0286, 0, 0.3134], ["Zr", "4i", 0.3037, 0, 0.1265], ["Zr", "4i", 0.3302, 0, 0.4268], ["Fe", "4i", 0.3272, 0, 0.7738]], "relaxed_in": "r²SCAN", "starting_structure": "a calculated one from the Alexandria database"}, "values": {"mean_charges_e": {"Sc": 1.33, "Zr": 0.37, "Fe": -1.79}, "charges_of_unlike_sites_e": {"Zr1": 0.3, "Zr2": 0.2, "Zr3": 0.61}, "mean_basin_volumes_Å3": {"Sc": 13.3, "Zr": 20.7, "Fe": 22.9}}, "ground_state": {"method": "r²SCAN", "program": "our DFT code", "energy_above_hull_meV_per_atom": 101, "magnetic_order": "antiferromagnetic"}, "run_times": {"this_property": ["Our DFT code, r²SCAN single point with Bader charges (18 atoms, 300 k-points, spin-polarised): 2.9 min on 16 vCPUs (AMD EPYC)."]}}